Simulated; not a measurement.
{"formula": "CrFeIr2", "space_group": "Pmm2", "property": "magnetic ground state among collinear orders", "method": {"name": "r²SCAN", "program": "dft", "known_error": "On metals of V to Ni other than oxides and halides in our tests, it told rightly whether a magnet has a net moment or is an antiferromagnet in 82 of 96, made strong magnets' net moments 14% too large on average, and gave moments to 13 of 22 that have no magnetic order. Its competing phases and elements may have used any of our builds. Put on one zero, their energies agreed within 0.13 meV per atom in nine of ten, but about one magnetic run in fifty ended in another state."}, "notes": ["The moments are spins alone, and a site's is that within a sphere whose radius is about 0.4 of its atom's shortest bond.", "The values with spin–orbit coupling rest on a further run, with no atom moved and the spins started along c. All the others leave it out.", "r²SCAN puts the magnetic metals Cr, Fe and Co too low in energy beside many of their compounds, so one that has been made can seem unstable, most of all where that element is among its competing phases.", "Plain r²SCAN's moments in the antiferromagnetic metals that we tested were about right where the measured ones are large, but 1 to 2 μB too high where those are about 2 μB or less. Plain r²SCAN also gives moments, small or large, to many metals that have no magnetic order."], "caution": "Some of these results are doubtful; see the notes after them.", "structure": {"cell": {"a": 2.739, "b": 4.283, "c": 4.544}, "sites": [["Cr", "1a", 0, 0, 0], ["Fe", "1b", 0, 0.5, 0.3516], ["Ir", "1c", 0.5, 0, 0.4986], ["Ir", "1d", 0.5, 0.5, 0.8551]], "relaxed_in": "r²SCAN", "starting_structure": "a calculated one from the Open Quantum Materials Database"}, "values": {"magnetic_order": "antiferromagnetic", "kind_of_order_is_decided_in_this_method": true, "net_moment_μB_per_formula_unit": 0.0, "site_moments_μB": {"Cr": [2.51, -2.51], "Fe": [3.02, -3.02]}, "with_spin_orbit": {"sizes_of_spin_moments_μB": {"Cr": 2.49, "Fe": 3.01}}, "without_it_on_the_same_k_points": {"sizes_of_spin_moments_μB": {"Cr": 2.51, "Fe": 3.02}}, "list_of_orders": [{"order": "the ground state's order (spins opposed in all of the Cr–Fe pairs at 2.66 Å, all of the Cr–Cr pairs at 2.79 Å, none of the Cr–Fe pairs at 3.61 Å and all of the Cr–Cr pairs at 4.52 Å)", "energy_meV_per_magnetic_atom": -61}, {"order": "spins opposed in all of the Cr–Fe pairs at 2.66 Å, all of the Cr–Cr pairs at 2.79 Å, all of the Cr–Fe pairs at 3.61 Å and none of the Cr–Cr pairs at 4.52 Å", "energy_meV_per_magnetic_atom": -16.0}, {"order": "Cr opposed to Fe (spins opposed in all of the Cr–Fe pairs at 2.66 Å, none of the Cr–Cr pairs at 2.79 Å, all of the Cr–Fe pairs at 3.61 Å and none of the Cr–Cr pairs at 4.52 Å)", "energy_meV_per_magnetic_atom": 0}]}, "ground_state": {"method": "r²SCAN", "program": "dft", "energy_above_hull_meV_per_atom": 35}, "notes_on_the_results": {"notes": ["By their coarse meshes of k-points, the list's energies can be several meV off.", "Spins are opposed in all of the Cr–Fe pairs at 2.67 Å and in all of the Cr–Cr pairs at 2.74 Å.", "This is the lowest state found from 14 collinear starts. The list's distances and energies, per Cr or Fe atom, are from rougher runs with fewer k-points, on the structure relaxed from parallel spins. With the two compared states relaxed and with the full k-points, this state lies 70 meV per Cr or Fe atom below the state that parallel spins led to. Some spins of a parallel start turned over by themselves, so there is no relaxed parallel state to compare with. The list leaves out further states, from +26 up."]}}